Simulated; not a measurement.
{"formula": "YbCd4O(BO3)3", "space_group": "Cm", "property": "orbital make-up of the electronic states", "method": {"name": "r²SCAN, with Löwdin's projections of the states", "program": "our DFT code", "known_error": "In our tests on 61 crystals, our DFT code and VASP agreed within 0.05 eV on a centre and 1 point on a share nine times in ten, but another choice of orbitals often changes a share by 10 to 60% of itself, and typically moves a centre by 0.1 eV, or by 0.3 for an early metal's d and 0.7 for a metal's p."}, "notes": ["Our DFT code projects the states on free atoms' orbitals, made orthogonal by Löwdin's method, and our own script averages over energy, so counts and shares are approximate.", "A shell's centre is the mean energy of the middle 80% of its filled states, over all its element's atoms, and its marks are the means around their 10% and 90% points. Its count includes its share of the bonds, so a formally empty shell has one too.", "What a shell has below the lowest energy that is counted, as in the 2s bands of N, O and F, is left out, so its count can be short.", "In our tests against measurement (in arXiv:1505.05245 and arXiv:2007.11150), r²SCAN put the d states of Zn and Cd 1.6 to 3.2 eV too high.", "Energies are from the valence-band top, and states are counted down to −12 eV, or −17 for Cd 4d. A shell may have gaps between its marks, so its centre is a mean and needn't be a level. Weight in a distant band can pull a mark far out, and the centre too.", "The shares of the highest filled and the lowest empty state are means over any states that are degenerate with them. Those within 0.3 eV can differ, since a flatter band nearby can outweigh that state.", "The rest of the states lies in shells that aren't named, such as most elements' outer s, or in no orbital, as between the atoms. Most metals' empty p shells aren't projected on, so their neighbours' counts and shares take in part of that weight.", "The d shell of Yb is wide enough to take in part of the neighbours' states, so its weight in the filled states can be too high.", "These states are calculated without spin–orbit coupling, which would split Yb 4f.", "The remaining notes are on the crystal's structure and ground state.", "r²SCAN binds trivalent Yb too weakly, by about 0.6 eV for each Yb atom beyond its usual error, and divalent YbCl₂ by 0.4, in our tests against measurement. It also puts Yb's filled 4f levels too high, which narrows the gap of a compound of divalent Yb or closes it.", "Beside the open 4f shell of trivalent Ce, Eu or Yb, the gap in r²SCAN usually opens at the 4f levels, and was 4 to 8 times too narrow in our tests on five oxides.", "r²SCAN can choose the wrong magnetic order, or give one to a crystal that really has none."], "caution": "The crystal's structure or ground state is in some doubt; see the notes after the results.", "structure": {"cell": {"a": 7.906, "b": 15.739, "c": 3.457, "beta": 99.87}, "sites": [["Yb", "2a", 0.0018, 0, -0.0031], ["Cd", "4b", 0.14, 0.3886, 0.3328], ["Cd", "4b", 0.2597, 0.1842, 0.6303], ["B", "2a", 0.3664, 0, 0.7036], ["B", "4b", 0.4497, 0.3046, 0.083], ["O", "2a", 0.1915, 0, 0.5821], ["O", "2a", 0.8273, 0, 0.4238], ["O", "4b", 0.0851, 0.14, 0.0646], ["O", "4b", 0.2875, 0.3236, 0.8879], ["O", "4b", 0.4531, 0.0761, 0.7637], ["O", "4b", 0.4759, 0.2328, 0.3088]], "relaxed_in": "r²SCAN", "starting_structure": "a measured one from the Crystallography Open Database"}, "values": {"filled_shells": {"Yb 5d": {"electrons_per_atom": 1.2, "centre_eV": -3.24, "lower_mark_eV": -6.0, "upper_mark_eV": -1.1}, "Yb 4f": {"electrons_per_atom": 13.0, "centre_eV": -1.39, "lower_mark_eV": -2.5, "upper_mark_eV": -0.4}, "Cd 4d": {"electrons_per_atom": 9.9, "centre_eV": -6.41, "lower_mark_eV": -7.1, "upper_mark_eV": -4.4}, "B 2p": {"electrons_per_atom": 1.1, "centre_eV": -4.61, "lower_mark_eV": -6.8, "upper_mark_eV": -2.7}, "O 2p": {"electrons_per_atom": 5.1, "centre_eV": -2.83, "lower_mark_eV": -6.3, "upper_mark_eV": -0.6}}, "shares_within_0.3_eV_of_the_valence_band_top_percent": {"O 2p": 71, "Yb 4f": 23, "Cd 4d": 4, "Yb 5d": 1, "the rest": 1}, "shares_within_0.3_eV_of_the_conduction_band_bottom_percent": {"Yb 4f": 91, "O 2p": 7, "the rest": 1}, "shares_of_the_highest_filled_state_percent": {"Yb 4f": 61, "O 2p": 36, "Cd 4d": 1, "the rest": 1}, "shares_of_the_lowest_empty_state_percent": {"Yb 4f": 92, "O 2p": 6, "the rest": 1}, "other_spins_edge_below_the_valence_band_top_eV": 0.01, "other_spins_edge_above_the_conduction_band_bottom_eV": 1.81, "top_and_bottom_have_opposite_spins": false}, "ground_state": {"method": "r²SCAN", "program": "our DFT code", "energy_above_hull_meV_per_atom": 5, "magnetic_order": "ferromagnetic", "kind_of_order_is_decided_in_this_method": false}, "notes_on_the_results": {"notes": ["The remaining notes are on the crystal's structure and ground state.", "The magnetic order is undecided, since the lowest states are too close to rank with confidence."]}, "run_times": {"this_property": ["Our DFT code, r²SCAN single point with density of states (18 atoms, 225 k-points, 1,024-point k-mesh for the density of states, spin-polarised): 3.5 min on 16 vCPUs (AMD EPYC)."]}}